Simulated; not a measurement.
{"formula": "Ba2In2O5", "space_group": "C2/m", "property": "lattice thermal conductivity", "of": {"temperature_K": 300}, "method": {"name": "the phonons' Boltzmann equation with three-phonon, four-phonon and isotope scattering, and wave-like tunnelling between branches, on forces from r²SCAN", "program": "The DFT code, phono3py 4.13 and FourPhonon 1.3, with our own scripts for the force constants", "known_error": "In our test of r²SCAN near 300 K on 7 crystals with such strongly damped phonons, it was typically a factor of 1.4 from the measured value, and mostly too low."}, "notes": ["The crystal is taken as perfectly ordered, and any mixing of its elements on one kind of site, as in a solid solution, would usually lower the conductivity, and greatly if their masses differ widely.", "The conductivity is a mean over directions, for the perfect lattice as it is at 0 K, whether or not that survives to this temperature.", "The force constants were fitted to the forces in 158 randomly displaced supercells, with Born charges found by perturbation theory with r²SCAN.", "The strongest bonds set the cubic forces' share, which says little of a loosely held atom.", "The carriers' medians are weighted by the heat that each mode carries, and that of the free path needn't be the product of the other two. These medians follow whichever modes still carry the heat, so more scattering can raise them.", "Branches are counted from the lowest at each wavevector.", "The phonons' mesh has 1,170 wavevectors, and a listed mode's share of the heat is that of all its equivalent wavevectors together. The modes nearest Γ also stand for the longer waves that the mesh misses, so their shares, and those of the lowest frequencies, depend on the mesh.", "Tunnelling between branches is in the conductivity, and is left out of the shares of the heat and of the medians.", "Wavevectors q are in the reciprocal axes of the conventional cell.", "The remaining notes are on the crystal's structure and ground state.", "The gap of an oxide of Zn, Cd, In or tetravalent Sn in r²SCAN is often half the real one."], "caution": "Some of these results are doubtful; see the notes after them.", "values": {"conductivity_W_per_m_K": 3.0, "conductivity_by_axis_W_per_m_K": {"a": 2.9, "b": 3.6, "c": 2.8}, "principal_conductivities_W_per_m_K": [2.2, 3.1, 3.6], "isotopically_pure_conductivity_W_per_m_K": 3.0, "conductivity_in_100_nm_grains_W_per_m_K": 2.3, "conductivity_by_axis_within_one_100_nm_grain_W_per_m_K": {"a": 2.1, "b": 2.8, "c": 2.0}, "frequency_below_which_heat_is_carried_in_100_nm_grains_cm-1": {"50%": 61, "90%": 279}, "percent_of_heat_by_the_lowest_three_branches_in_100_nm_grains": 60, "lattice_thermal_diffusivity_mm2_per_s": 1.4, "isochoric_heat_capacity_MJ_per_m3_K": 2.07, "heat_carriers": {"median_free_path_nm": 15, "median_speed_km_per_s": 2.3, "median_lifetime_ps": 6.5, "percent_of_heat_capacity_that_carries_half_the_heat": 1.2}, "frequency_below_which_heat_is_carried_cm-1": {"50%": 46, "90%": 212}, "percent_of_heat_by_frequency_cm-1": {"0 to 50": 53, "50 to 100": 25, "100 to 150": 7, "150 to 200": 4, "200 to 250": 2, "250 to 300": 2, "300 to 350": 2, "over 350": 5}, "percent_of_heat_by_branch": {"1": 26, "2": 22, "3": 22, "4": 5, "5": 2, "6": 2, "7 to 27": 21}, "modes_that_carry_the_most_heat": [{"branch": 1, "at": "q = (0, 1/13, 0)", "equivalent_wavevectors": 2, "frequency_cm-1": 16, "speed_km_per_s": 2.6, "lifetime_ps": 130, "percent_of_heat": 2.9}, {"branch": 3, "at": "q = (1/5, 0, −1/9)", "equivalent_wavevectors": 2, "frequency_cm-1": 33, "speed_km_per_s": 4.7, "lifetime_ps": 38, "percent_of_heat": 2.6}, {"branch": 2, "at": "q = (1/5, 0, −1/9)", "equivalent_wavevectors": 2, "frequency_cm-1": 19, "speed_km_per_s": 2.6, "lifetime_ps": 110, "percent_of_heat": 2.4}, {"branch": 3, "at": "q = (1/5, 1/13, −1/9)", "equivalent_wavevectors": 4, "frequency_cm-1": 46, "speed_km_per_s": 4.7, "lifetime_ps": 19, "percent_of_heat": 2.2}, {"branch": 3, "at": "q = (0, 0, 1/9)", "equivalent_wavevectors": 2, "frequency_cm-1": 25, "speed_km_per_s": 4.1, "lifetime_ps": 40, "percent_of_heat": 2.1}, {"branch": 3, "at": "q = (0, 1/13, 0)", "equivalent_wavevectors": 2, "frequency_cm-1": 32, "speed_km_per_s": 5.3, "lifetime_ps": 23, "percent_of_heat": 2.0}, {"branch": 3, "at": "q = (1/5, 0, 0)", "equivalent_wavevectors": 2, "frequency_cm-1": 26, "speed_km_per_s": 4.5, "lifetime_ps": 32, "percent_of_heat": 1.9}, {"branch": 3, "at": "q = (0, 1/13, 1/9)", "equivalent_wavevectors": 4, "frequency_cm-1": 44, "speed_km_per_s": 5.0, "lifetime_ps": 11, "percent_of_heat": 1.4}], "heat_capacity_weighted_anharmonic_linewidth_percent_of_frequency": 4.0, "cubic_forces_at_classical_thermal_displacements_percent_of_harmonic": 19, "four_phonon_percent_of_heat_carrying_phonons_scattering": 8, "tunnelling_percent_of_conductivity": 11}, "structure": {"cell": {"a": 11.829, "b": 4.347, "c": 6.357, "beta": 108.98}, "sites": [["Ba", "4i", 0.3905, 0, 0.6743], ["In", "4i", 0.1463, 0, 0.8779], ["O", "2a", 0, 0, 0], ["O", "4i", 0.1527, 0, 0.561], ["O", "4i", 0.3348, 0, 0.0669]], "relaxed_in": "r²SCAN", "starting_structure": "a calculated one from the Alexandria database"}, "ground_state": {"method": "r²SCAN", "program": "dft", "energy_above_hull_meV_per_atom": 65, "magnetic_order": "none"}, "notes_on_the_results": {"notes": ["The direction of the lowest principal value lies 33° from the normal to a and b.", "The conductivity would be 8% higher without four-phonon scattering, and unchanged in the relaxation-time approximation.", "Our own correction for the longest sound waves, which phono3py's mesh samples poorly, gives 11% of the conductivity.", "The grains' walls are taken to scatter every phonon. The conductivity in grains includes 0.32 W/(m K) of tunnelling, which was calculated again with the walls' scattering added to the modes' widths. The values by axis within one grain include tunnelling.", "Tunnelling isn't calculated again for the mean values without four-phonon scattering and with one isotope of each element, but is held at 0.32 W/(m K).", "By the fitted force constants, the lowest optical mode at Γ is 84 cm⁻¹, moving the atoms mostly along b, with 94% of its kinetic energy on Ba; and the lowest mode of the waves that double the cell, at q = (1/2, 1/2, 1/2), is 46 cm⁻¹, with 66% of its kinetic energy on Ba, 20% on In and 14% on O. A mode can be low because its atoms are heavy, so these shares needn't show which atom is held most loosely.", "At 300 K its phonons are strongly damped. Heat then also shifts their frequencies, which is left out, and can change the value by a third or more.", "A separate calculation of its harmonic spectrum, by frozen waves, found no imaginary mode at its own wavevectors.", "The remaining notes are on the crystal's structure and ground state.", "Another structure of this formula, one from the Materials Project in space group Ima2, lies 63 meV per atom below the crystal."]}, "run_times": {"this_property": ["Drawing of randomly displaced supercells: 1 s on 4 vCPUs (Intel Xeon).", "r²SCAN single point, 152 runs: from 6 s (27 atoms, 4 k-points) to 23 s (36 atoms, 2×2×2 k-mesh) on 4 vCPUs (AMD EPYC), summing to 32 min.", "r²SCAN single point, 10 runs (45 atoms): from 8 s (2×2×2 k-mesh) to 12 s (12 k-points) on 16 vCPUs (AMD EPYC), summing to 93 s.", "r²SCAN DFPT permittivity and Born charges with their ground state (9 atoms, 100 k-points, further k-points of its own for the field's response): 19 s on 16 vCPUs (AMD EPYC).", "phono3py and FourPhonon, phonon Boltzmann transport with three-phonon scattering and randomly sampled four-phonon processes, after a fit of force constants to given forces (9 atoms, 1,170 three-phonon q-points): 5.6 min on 16 vCPUs (AMD EPYC).", "Together these used 4.1 vCPU-hours."]}}